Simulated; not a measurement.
{"formula": "CaLaMg", "space_group": "I4mm", "property": "optical response and colour of a metal", "method": {"name": "r²SCAN", "program": "dft", "known_error": "In our tests on 21 metals, its reflectance near 633 nm missed the measured one by 4 percentage points in the median, but by 19 to 28 in copper, TiN and AuAl₂, and in an earlier test by 38 in VN."}, "notes": ["The spectrum is that of independent particles, without local fields or spin–orbit coupling. The free electrons' damping isn't calculated, but taken as 0.1 eV. The transitions between bands are smeared by 0.1 eV, and their lifetimes, which would smooth peaks and dips, are left out.", "A reflectance is a flat surface's at normal incidence, and the colour is that of its mirror reflection in daylight. They and ε are means over polarisations. The film is free-standing and has that mean ε, and the sunlight is AM1.5G. The sphere is far smaller than the wavelength, and a value for a range is a mean over photon energy. The dip is the lowest clear local minimum from 390 to 750 nm, and its place is only rough.", "These are the figures of the magnetic order that is given, and can change much with that order. The plasma energy and colour can be far off if the moments are false. r²SCAN misplaces the f levels of La, so the transitions from or to them are unreliable.", "The lowest plasmon is taken as the first energy at which ε₁ rises through zero with an ε₂ under 2, or under 5 if that zero is sharp. The strongest peak of energy loss can lie far higher. Over 8 eV ε₁ often grazes zero, so the plasmon can be many eV wide, and another zero could have counted. Its energy hasn't been tested against measurement."], "caution": "The crystal's structure or ground state is in some doubt; see the notes after the results.", "structure": {"cell": {"a": 3.796, "c": 14.457}, "sites": [["Ca", "2a", 0, 0, 0], ["La", "2a", 0, 0, 0.2953], ["Mg", "2a", 0, 0, 0.6468]], "relaxed_in": "r²SCAN", "starting_structure": "a calculated one from the Alexandria database"}, "values": {"unscreened_plasma_energy_of_free_electrons_eV": 2.36, "least_unscreened_plasma_energy_over_polarisations_eV": 1.49, "polarisation_of_plasmon_and_onset": "across c", "lowest_plasmon_eV": 9.99, "interband_onset_eV": null, "reflectance_percent": {"450 nm": 54, "550 nm": 61, "633 nm": 67, "650 nm": 67}, "permittivity_at_633_nm": {"ε1": -11, "ε2": 13}, "dip_in_reflectance": {"wavelength_nm": 480, "reflectance_percent": 53}, "interband_ε2": {"0.5 eV": 64, "0.75 eV": 73, "1 eV": 40, "1.25 eV": 27, "1.5 eV": 21, "2 eV": 12, "3 eV": 7.6, "5 eV": 2.4}, "plasmonic_quality_−ε1/ε2_at_633_nm": 0.83, "colour_CIELAB": {"L*": 83, "a*": 3, "b*": 7, "C*": 8}, "sunlight_absorbed_by_an_opaque_piece_percent": 35, "daylight_through_a_10_nm_film_percent": 38, "width_of_hyperbolic_range_eV": 0.0, "absorption_of_a_small_sphere_in_water_um2_per_um3": {"400 to 700 nm": 27, "700 to 1350 nm": 5.3}, "mean_interband_ε2_from_800_to_2500_nm": 45}, "ground_state": {"method": "r²SCAN", "program": "dft", "energy_above_hull_meV_per_atom": 59, "magnetic_order": "antiferromagnetic", "kind_of_order_is_decided_in_this_method": false}, "notes_on_the_results": {"notes": ["The free electrons' plasma energy is 2.36 eV (2.7 across c and 1.5 along c). The plasmon is given for light polarised across c, where the crystal conducts best. That polarisation's ε₁ first rises through zero at 0.43 eV, but with an ε₂ of 68 that is too damped to count as a plasmon. The lowest zero that is sharp, or has little loss, is the plasmon at 9.99 eV.", "Up to 8 eV, the mean ε₂ of the transitions between bands has a local peak of 3.8 at 5.9 eV. For light polarised across c, the ε₂ of the transitions between bands is already over 1 at 0.3 eV, the lowest energy that is looked at, so no onset is given. A clear window, in which it stays under 1 just above the plasmon, is looked for only where the plasmon lies under 5 eV.", "At 633 nm, depending on the polarisation, it reflects 68% across c and 65% along c, a contrast of 3 points.", "Between 0.5 and 5 eV, a small sphere of it in water absorbs with its most prominent peak at 4.73 eV, where its cross-section for each volume is 147 μm² per μm³ and ε is −2.7 + 2.6i for the polarisation that absorbs most. The sphere's plasmon needs ε₁ near −3.5 and a small ε₂.", "From 0.3 eV, the lowest energy that is looked at, to 0.42 eV, ε₁ is negative for one polarisation and positive for another. But to count as hyperbolic it has to be larger in size than ε₂ in both, and no such range is 0.05 eV wide. Within that stretch it comes nearest at 0.30 eV, where ε is −25 + 96i across c and 50 + 67i along c.", "The remaining notes are on the crystal's structure and ground state.", "Another structure of this formula, one from Alexandria in space group P4/nmm, lies 33 meV per atom below the crystal.", "The magnetic order is undecided, since the lowest states are too close to rank with confidence. Only some starts reach its moments, and DFT often gives such a metal moments that the real one lacks, so this one's may not be real."]}, "run_times": {"this_property": ["r²SCAN single point with independent-particle optics (6 atoms, 972 k-points, 122 bands, k·p interpolation between the k-points, spin-polarised): 1.9 min on 16 vCPUs (Intel Xeon)."]}}